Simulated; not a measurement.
{"formula": "SmCoGa5", "space_group": "P4/mmm", "property": "orbital make-up of the electronic states", "method": {"name": "r²SCAN, with Löwdin's projections of the states", "program": "our DFT code", "known_error": "In our tests on 61 crystals, our DFT code and VASP agreed within 0.05 eV on a centre and 1 point on a share nine times in ten, but another choice of orbitals often changes a share by 10 to 60% of itself, and typically moves a centre by 0.1 eV, or by 0.3 for an early metal's d and 0.7 for a metal's p."}, "notes": ["Our DFT code projects the states on free atoms' orbitals, made orthogonal by Löwdin's method, and our own script averages over energy, so counts and shares are approximate.", "A shell's centre is the mean energy of the middle 80% of its filled states, over all its element's atoms, and its marks are the means around their 10% and 90% points. Its count includes its share of the bonds, so a formally empty shell has one too.", "Energies are from the Fermi level, and states are counted down to −12 eV, or −17 for Sm 5d, Ga 4s and Ga 4p. A shell may have gaps between its marks, so its centre is a mean and needn't be a level. Weight in a distant band can pull a mark far out, and the centre too.", "Densities of states are of both spins, and are converged to about 5%, except beside narrow peaks and in dips. Those at the Fermi level are averaged over about 0.1 eV, so beside a steep edge they take in its tail.", "The rest of the states lies in shells that aren't named, such as most elements' outer s, or in no orbital, as between the atoms. Most metals' empty p shells aren't projected on, so their neighbours' counts and shares take in part of that weight.", "The d shell of Sm is wide enough to take in part of the neighbours' states, so its weight in the filled states and at the Fermi level can be too high.", "The remaining notes are on the crystal's structure and ground state.", "Sm is calculated as trivalent, with its 4f electrons held in the core, so their moment and levels are left out. Its PAW file is pslibrary's, regenerated with an added f projector that was set by agreement with VASP.", "r²SCAN puts the magnetic metals Cr, Fe and Co too low in energy beside many of their compounds, so one that has been made can seem unstable, most of all where that element is among its competing phases."], "values": {"filled_shells": {"Sm 5d": {"electrons_per_atom": 2.7, "centre_eV": -2.91, "lower_mark_eV": -6.9, "upper_mark_eV": -0.7}, "Co 3d": {"electrons_per_atom": 8.0, "centre_eV": -1.78, "lower_mark_eV": -3.3, "upper_mark_eV": -0.8}, "Ga 4s": {"electrons_per_atom": 1.1, "centre_eV": -6.47, "lower_mark_eV": -9.5, "upper_mark_eV": -3.0}, "Ga 4p": {"electrons_per_atom": 2.0, "centre_eV": -3.51, "lower_mark_eV": -8.2, "upper_mark_eV": -0.9}}, "states_at_the_fermi_level_per_eV_per_atom": 0.26, "mean_states_per_eV_per_atom_in_ranges_from_the_fermi_level": {"−1.5 to 0 eV": 0.63, "−0.3 to 0 eV": 0.27, "0 to 0.3 eV": 0.25, "0 to 1.5 eV": 0.38}, "shares_at_the_fermi_level_percent": {"Ga 4p": 45, "Co 3d": 28, "Sm 5d": 16, "Ga 4s": 9, "the rest": 3}, "states_at_the_fermi_level_per_eV_per_atom_of_its_element": {"Sm 5d": 0.3, "Co 3d": 0.51, "Ga 4s": 0.031, "Ga 4p": 0.16}}, "structure": {"cell": {"a": 4.216, "c": 6.839}, "sites": [["Sm", "1a", 0, 0, 0], ["Co", "1b", 0, 0, 0.5], ["Ga", "1c", 0.5, 0.5, 0], ["Ga", "4i", 0, 0.5, 0.3147]], "relaxed_in": "r²SCAN", "starting_structure": "a calculated one from the Materials Project"}, "ground_state": {"method": "r²SCAN", "program": "our DFT code", "energy_above_hull_meV_per_atom": 8, "magnetic_order_without_4f_moments": "none"}, "notes_on_the_results": {"notes": ["Within 1.5 eV of the Fermi level the density of states, per eV and atom and averaged over about 0.1 eV, is highest (1.45) at −1.30 eV. It stays above half of that from −1.53 to −1.07 eV, which reaches beyond those 1.5 eV. Within 1.5 eV of the Fermi level it is lowest (0.24) at +0.15 eV."]}, "run_times": {"this_property": ["Our DFT code, r²SCAN single point with density of states (7 atoms, 405 k-points, 2,560-point k-mesh for the density of states): 42 s on 4 vCPUs (AMD EPYC)."]}}